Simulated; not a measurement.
{"formula": "SbSI", "space_group": "Pnma", "property": "relaxed structure and ground state", "method": {"name": "B3LYP", "program": "dft", "in_general": "The crystal is relaxed with density functional theory in a plane-wave PAW code, using B3LYP, a hybrid functional that was fitted to molecules, with a fifth of exact exchange, with spin. DFT starts from a learned potential's guess (PET-MAD or PET-OMat) where that lies near the starting structure, and from the starting structure too where the guess goes far. A few collinear magnetic orders are tried wherever a moment survives, and the relaxation keeps the starting symmetry unless such an order lowers it. All this is at 0 K, for perfectly ordered crystals, without zero-point energy, spin–orbit coupling, a Hubbard U or long-range dispersion forces. Here r²SCAN relaxes each crystal first and searches its magnetic orders. B3LYP then relaxes it again on a coarser k-mesh, and its energy is corrected to the usual mesh by the change that r²SCAN shows between the two. In HSE06, where we tested it, that leaves an error of about 2 meV per atom in an insulator, and up to 20 in a metal. Where both functionals give a crystal no moments and a gap of over 0.15 eV, and r²SCAN shows that the coarser mesh displaces its structure, that is corrected in the same way.", "caveats": ["Spin–orbit coupling, which is left out, may narrow this gap. In our tests on 207 iodides, pooled over methods from PBE and r²SCAN to hybrids and G₀W₀, it took 0.2 eV off the gap in the median, and up to 0.5."]}, "caution": "Some of these results are doubtful; see the notes after them.", "structure": {"cell": {"a": 10.131, "b": 4.216, "c": 11.786}, "sites": [["Sb", "4c", 0.0694, 0.25, 0.1228], ["S", "4c", 0.3598, 0.25, 0.4828], ["I", "4c", 0.0489, 0.25, 0.7094]], "relaxed_in": "B3LYP", "starting_structure": "a measured one from the Crystallography Open Database", "before_relaxation": {"space_group": "Pnma", "cell": {"a": 8.52, "b": 4.1, "c": 10.13}, "sites": [["Sb", "4c", 0.1189, 0.25, 0.1243], ["S", "4c", 0.3404, 0.25, 0.4502], ["I", "4c", 0.008, 0.25, 0.6724]]}}, "values": {"volume_Å3_per_atom": 41.95, "density_g_per_cm3": 3.7, "band_gap_eV": 2.85, "least_direct_gap_eV": 2.99, "magnetic_order": "none"}, "measured": ["Measured at an unlisted temperature: a = 8.520 Å, b = 4.100 Å and c = 10.130 Å (Kikuchi et al., Journal of the Physical Society of Japan 23, 337, 1967; COD 1537520). The relaxed volume is 42.3% larger. In the measured cell, the relaxed fractional coordinates put every atom within 0.52 Å of its measured place."], "notes_on_the_results": {"notes": ["Relaxed SbSI: space group Pnma, 12 atoms in the primitive cell, 41.95 Å³ per atom, 3.70 g/cm³", "Neighbours: Sb has 3 S (1 at 2.46 and 2 at 2.77 Å) and 2 I at 3.13 Å. S has 3 Sb (1 at 2.46 and 2 at 2.77 Å). I has 2 Sb at 3.13 Å (85° apart). The shortest Sb–Sb distance is 3.85 Å.", "The strongest bonds, judged by their lengths, form chains, and the shortest contact between those is S–I at 4.13 Å.", "Elemental Sb couldn't be calculated in B3LYP, so there is no formation energy.", "Magnetism: no moments.", "r²SCAN had relaxed the crystal to 31.87 Å³ per atom.", "Band gap (B3LYP): 2.85 eV, indirect, from a point near k = (0.42, 0.16, 0.06) to the zone-boundary point k = (0.5, 0, 0.5). The least direct gap is 2.99 eV, at a point near k = (0.23, 0, 0.26). Spin–orbit coupling, which is left out, may narrow this gap. In our tests on 207 iodides, pooled over methods from PBE and r²SCAN to hybrids and G₀W₀, it took 0.2 eV off the gap in the median, and up to 0.5. On this structure r²SCAN's gap is 2.07 eV, and its least direct gap is 2.16 eV. Here k is in the reciprocal axes of the conventional cell."], "on_the_method": {"caveats": ["Its layers, chains or molecules are all but unbound in this functional, so its volume probably depends on where the relaxation stopped."]}}, "run_times": {"this_calculation": ["r²SCAN single point, 3 runs (12 atoms): from 17 s (12 k-points) to 40 s (36 k-points, spin-polarised) on 4 vCPUs, summing to 90 s.", "r²SCAN relaxation (12 atoms, 36 k-points, 8 steps): 3.0 min on 4 vCPUs (Intel Xeon).", "r²SCAN relaxation (12 atoms, 108 k-points, 2 steps): 15 s on 16 vCPUs (Intel Xeon).", "B3LYP relaxation, 2 runs (12 atoms): 8.8 min (12 k-points, 7 steps) and 17 min (20 k-points, 12 steps) on 16 vCPUs.", "r²SCAN single point with band energies, 2 runs (12 atoms, 20 k-points): 15 s (bands at 44 k-points) and 17 s (bands at 58 k-points) on 16 vCPUs.", "r²SCAN single point with band energies, 3 runs (12 atoms, 20 k-points): from 8 s (bands at 5 k-points) to 13 s (bands at 24 k-points) on 4 vCPUs (AMD EPYC), summing to 32 s.", "B3LYP single point with band energies (12 atoms, 24 k-points, bands at 4 k-points): 82 s on 32 vCPUs (AMD EPYC).", "Together these used 8.1 vCPU-hours."]}}